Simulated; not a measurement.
{"formula": "YAuSi", "space_group": "P6_3/mmc", "property": "band gap", "method": {"name": "HSE06, without phonons or spin–orbit coupling", "program": "dft", "known_error": "In our tests HSE06 closed several narrow gaps, of up to 0.3 eV, and an optical one of 0.75 eV. A zero can also be false where the real crystal has a lower symmetry."}, "notes": ["The remaining notes are on the crystal's structure and ground state.", "A measured crystal that otherwise matches it is reported with a distortion to a lower symmetry, which the calculated one lacks."], "structure": {"cell": {"a": 4.247, "c": 7.947}, "sites": [["Y", "2a", 0, 0, 0], ["Au", "2c", "1/3", "2/3", 0.25], ["Si", "2d", "1/3", "2/3", 0.75]], "relaxed_in": "r²SCAN", "starting_structure": "a measured one from the Crystallography Open Database"}, "values": {"band_gap_eV": 0.0, "band_gap_with_spin_orbit_eV": null}, "ground_state": {"method": "r²SCAN", "program": "dft", "energy_above_hull_meV_per_atom": 0, "band_gap_eV": 0.0, "band_gap_with_spin_orbit_eV": 0.0, "magnetic_order": "none"}, "notes_on_the_results": {"notes": ["HSE06 with spin–orbit coupling wasn't run, since so plain a metal would have no gap with it either.", "The remaining notes are on the crystal's structure and ground state.", "The crystal's relaxation began in space group P6_3mc with 6 atoms in the primitive cell, and ended within 0.03 Å of the higher symmetry of space group P6_3/mmc."]}, "run_times": {"this_property": ["HSE06 single point with band energies (6 atoms, 196 k-points, bands at 5 k-points): 36 s on 16 vCPUs (AMD EPYC)."]}}